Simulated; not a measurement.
{"series": "Core levels after a step on several surfaces: SiPh(OMe)₃ binds at X–H and loses Ph as C₆H₆", "what_changes": "the surface", "about": "These values are gathered from the members' own records, and the series may have further members that aren't given here. A pair of members is compared in the methods that have both. The methods disagree on it if two put it in opposite orders, each by more than any stated margin, and it's otherwise too close to tell if one is within that margin. Signs are counted likewise. A percentage is null where the mean size is within the margin. Agreement between methods doesn't show that they're right.", "quantities": [{"quantity": "Si 2p3/2 binding energy from the clean face's vacuum level, in eV", "methods_and_checks": ["Plane-wave PAW DFT in VASP 6.6.1, as the difference of total energies with and without a core hole, corrected on a surface for the hole's periodic images. Each functional takes the same structure, which r²SCAN+rVV10 in our DFT code relaxed, mostly from a learned potential's proposal. Each element's binding energies are tied to one measured line, so the functionals' agreement on their size shows little, and it's their changes between members that test them. The runs have a frozen core, and on our test molecules r²SCAN's 2p shifts of Al, Si, P and S were on average 6 to 7% larger than all-electron PySCF's, by up to 0.6 eV, and some metals' were off by as large a share or more. A small shift whose initial- and final-state parts nearly cancel can be off by a larger one. A member with unlike atoms of an element gives the sort that its note names. Unless the quantity names an element, that atom can be of another element from one member to the next, as the one that binds comes first. Outside metals each face has its own zero, its vacuum level, so a change of binding energy between faces includes that of their potentials, and spectra wouldn't show it as it stands. Members can differ in their site and coverage, and their own records have the known errors."], "members": [{"member": "amorphous SiO₂ with 4.1 OH per nm²", "note": "2p3/2 of Si in C3H9O3Si, bonded to 3 O, and to O of the surface; its sort is unchecked against measurements", "r²SCAN": 108.26, "HSE06": 108.3, "PBEsol": 108.05}, {"member": "α-cristobalite SiO₂(101) with 4.9 single silanols per nm²", "note": "2p3/2 of Si in C3H9O3Si, bonded to 3 O, and to O of the surface; its sort is unchecked against measurements", "r²SCAN": 108.48, "HSE06": 108.52, "PBEsol": 108.29}], "agreement": {"margin": 0.1, "all methods": {"on_each_member's_sign": {"agree": 2, "disagree": 0}, "on_each_pair's_order": {"agree": 1, "disagree": 0}}, "HSE06 against r²SCAN": {"on_each_member's_sign": {"agree": 2, "disagree": 0}, "on_each_pair's_order": {"agree": 1, "disagree": 0}, "mean_difference": 0.04, "mean_absolute_difference_as_percent_of_the_mean_size": 0.0, "mean_absolute_difference_in_changes_between_members_as_percent_of_their_mean_size": 0.0}, "PBEsol against r²SCAN": {"on_each_member's_sign": {"agree": 2, "disagree": 0}, "on_each_pair's_order": {"agree": 1, "disagree": 0}, "mean_difference": -0.2, "mean_absolute_difference_as_percent_of_the_mean_size": 0.2, "mean_absolute_difference_in_changes_between_members_as_percent_of_their_mean_size": 9.1}}}, {"quantity": "O 1s binding energy from the clean face's vacuum level, in eV", "methods_and_checks": ["Plane-wave PAW DFT in VASP 6.6.1, as the difference of total energies with and without a core hole, corrected on a surface for the hole's periodic images. Each functional takes the same structure, which r²SCAN+rVV10 in our DFT code relaxed, mostly from a learned potential's proposal. Each element's binding energies are tied to one measured line, so the functionals' agreement on their size shows little, and it's their changes between members that test them. The runs have a frozen core, and on our test molecules r²SCAN's 2p shifts of Al, Si, P and S were on average 6 to 7% larger than all-electron PySCF's, by up to 0.6 eV, and some metals' were off by as large a share or more. A small shift whose initial- and final-state parts nearly cancel can be off by a larger one. A member with unlike atoms of an element gives the sort that its note names. Unless the quantity names an element, that atom can be of another element from one member to the next, as the one that binds comes first. Outside metals each face has its own zero, its vacuum level, so a change of binding energy between faces includes that of their potentials, and spectra wouldn't show it as it stands. Members can differ in their site and coverage, and their own records have the known errors."], "members": [{"member": "amorphous SiO₂ with 4.1 OH per nm²", "note": "1s of O in C3H9O3Si, bonded to C and Si; the mean of 2 at 538.18 and 1 at 538.53 in r²SCAN; its sort is unchecked against measurements", "r²SCAN": 538.3, "HSE06": 538.29, "PBEsol": 538.36}, {"member": "α-cristobalite SiO₂(101) with 4.9 single silanols per nm²", "note": "1s of O in C3H9O3Si, bonded to C and Si; its sort is unchecked against measurements", "r²SCAN": 538.52, "HSE06": 538.49, "PBEsol": 538.6}], "agreement": {"margin": 0.1, "all methods": {"on_each_member's_sign": {"agree": 2, "disagree": 0}, "on_each_pair's_order": {"agree": 1, "disagree": 0}}, "HSE06 against r²SCAN": {"on_each_member's_sign": {"agree": 2, "disagree": 0}, "on_each_pair's_order": {"agree": 1, "disagree": 0}, "mean_difference": -0.02, "mean_absolute_difference_as_percent_of_the_mean_size": 0.0, "mean_absolute_difference_in_changes_between_members_as_percent_of_their_mean_size": 9.1}, "PBEsol against r²SCAN": {"on_each_member's_sign": {"agree": 2, "disagree": 0}, "on_each_pair's_order": {"agree": 1, "disagree": 0}, "mean_difference": 0.07, "mean_absolute_difference_as_percent_of_the_mean_size": 0.0, "mean_absolute_difference_in_changes_between_members_as_percent_of_their_mean_size": 9.1}}}, {"quantity": "C 1s binding energy from the clean face's vacuum level, in eV", "methods_and_checks": ["Plane-wave PAW DFT in VASP 6.6.1, as the difference of total energies with and without a core hole, corrected on a surface for the hole's periodic images. Each functional takes the same structure, which r²SCAN+rVV10 in our DFT code relaxed, mostly from a learned potential's proposal. Each element's binding energies are tied to one measured line, so the functionals' agreement on their size shows little, and it's their changes between members that test them. The runs have a frozen core, and on our test molecules r²SCAN's 2p shifts of Al, Si, P and S were on average 6 to 7% larger than all-electron PySCF's, by up to 0.6 eV, and some metals' were off by as large a share or more. A small shift whose initial- and final-state parts nearly cancel can be off by a larger one. A member with unlike atoms of an element gives the sort that its note names. Unless the quantity names an element, that atom can be of another element from one member to the next, as the one that binds comes first. Outside metals each face has its own zero, its vacuum level, so a change of binding energy between faces includes that of their potentials, and spectra wouldn't show it as it stands. Members can differ in their site and coverage, and their own records have the known errors."], "members": [{"member": "amorphous SiO₂ with 4.1 OH per nm²", "note": "1s of C in C3H9O3Si, bonded to 3 H and O; its sort is unchecked against measurements", "r²SCAN": 292.23, "HSE06": 292.26, "PBEsol": 292.13}, {"member": "α-cristobalite SiO₂(101) with 4.9 single silanols per nm²", "note": "1s of C in C3H9O3Si, bonded to 3 H and O; its sort is unchecked against measurements", "r²SCAN": 292.42, "HSE06": 292.45, "PBEsol": 292.32}], "agreement": {"margin": 0.1, "all methods": {"on_each_member's_sign": {"agree": 2, "disagree": 0}, "on_each_pair's_order": {"agree": 1, "disagree": 0}}, "HSE06 against r²SCAN": {"on_each_member's_sign": {"agree": 2, "disagree": 0}, "on_each_pair's_order": {"agree": 1, "disagree": 0}, "mean_difference": 0.03, "mean_absolute_difference_as_percent_of_the_mean_size": 0.0, "mean_absolute_difference_in_changes_between_members_as_percent_of_their_mean_size": 0.0}, "PBEsol against r²SCAN": {"on_each_member's_sign": {"agree": 2, "disagree": 0}, "on_each_pair's_order": {"agree": 1, "disagree": 0}, "mean_difference": -0.1, "mean_absolute_difference_as_percent_of_the_mean_size": 0.0, "mean_absolute_difference_in_changes_between_members_as_percent_of_their_mean_size": 0.0}}}, {"quantity": "shift from the substrate's own line, of a surface atom that the species has changed, in eV", "methods_and_checks": ["Plane-wave PAW DFT in VASP 6.6.1, as the difference of total energies with and without a core hole, corrected on a surface for the hole's periodic images. Each functional takes the same structure, which r²SCAN+rVV10 in our DFT code relaxed, mostly from a learned potential's proposal. Each element's binding energies are tied to one measured line, so the functionals' agreement on their size shows little, and it's their changes between members that test them. The runs have a frozen core, and on our test molecules r²SCAN's 2p shifts of Al, Si, P and S were on average 6 to 7% larger than all-electron PySCF's, by up to 0.6 eV, and some metals' were off by as large a share or more. A small shift whose initial- and final-state parts nearly cancel can be off by a larger one. A member with unlike atoms of an element gives the sort that its note names. Unless the quantity names an element, that atom can be of another element from one member to the next, as the one that binds comes first. Outside metals each face has its own zero, its vacuum level, so a change of binding energy between faces includes that of their potentials, and spectra wouldn't show it as it stands. Members can differ in their site and coverage, and their own records have the known errors."], "members": [{"member": "amorphous SiO₂ with 4.1 OH per nm²", "note": "1s of surface O bonded to Si, and to Si of the species; its sort is unchecked against measurements", "r²SCAN": -0.03, "HSE06": -0.02, "PBEsol": 0.0}, {"member": "α-cristobalite SiO₂(101) with 4.9 single silanols per nm²", "note": "1s of surface O bonded to Si, and to Si of the species; its sort is unchecked against measurements", "r²SCAN": 0.23, "HSE06": 0.21, "PBEsol": 0.23}], "agreement": {"margin": 0.1, "all methods": {"on_each_member's_sign": {"agree": 1, "disagree": 0, "too_close_to_tell": 1}, "on_each_pair's_order": {"agree": 1, "disagree": 0}}, "HSE06 against r²SCAN": {"on_each_member's_sign": {"agree": 1, "disagree": 0, "too_close_to_tell": 1}, "on_each_pair's_order": {"agree": 1, "disagree": 0}, "mean_difference": -0.005, "mean_absolute_difference_as_percent_of_the_mean_size": 11.5, "mean_absolute_difference_in_changes_between_members_as_percent_of_their_mean_size": 11.5}, "PBEsol against r²SCAN": {"on_each_member's_sign": {"agree": 1, "disagree": 0, "too_close_to_tell": 1}, "on_each_pair's_order": {"agree": 1, "disagree": 0}, "mean_difference": 0.015, "mean_absolute_difference_as_percent_of_the_mean_size": 11.5, "mean_absolute_difference_in_changes_between_members_as_percent_of_their_mean_size": 11.5}}}]}